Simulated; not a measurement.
{"formula": "HfSnO4", "space_group": "I4_1/a", "property": "phonon spectrum", "method": {"name": "harmonic phonons by finite displacements in r²SCAN", "program": "Our DFT code for the forces and phonopy 4.13 for the interpolation, with our own scripts for the force constants and sums", "known_error": "In our tests of r²SCAN, 11 of 136 crystals with a measured structure had an imaginary mode, and in 7 crystals whose lowest mode was at 20i to 73i cm⁻¹, VASP's lay within 9 cm⁻¹ of it."}, "notes": ["The force constants are from frozen waves at 4 distinct wavevectors, on a superlattice that is at least 10 Å across.", "The LO–TO splitting is from Born charges and ε∞ found by perturbation theory in our DFT code with r²SCAN.", "The zone's boundary is listed only where a wave doubles the cell.", "The dispersion's lines are in the reciprocal axes of the conventional cell, and run from Γ up to the wave that doubles the primitive cell. A point with * is interpolated, which is least sure for the lowest branches, and can make a real mode imaginary. At ζ = 0 the longitudinal modes have their shift for that direction.", "A negative frequency is an imaginary one.", "Wavevectors q are in the reciprocal axes of the conventional cell.", "The values leave out spin–orbit coupling.", "The remaining notes are on the crystal's structure and ground state.", "The gap in r²SCAN is typically 20 to 30% too narrow, by our tests."], "caution": "Some of these results are doubtful; see the notes after them.", "values": {"has_imaginary_modes": true, "most_imaginary_frequency_cm-1": -64, "most_imaginary_at": "q = (0, 0, 1)", "highest_frequency_cm-1": 761, "optical_frequencies_at_gamma_cm-1": [-55, 53, 53, 78, 127, 127, 202, 202, 212, 212, 212, 217, 222, 248, 319, 322, 359, 359, 419, 426, 426, 475, 475, 550, 605, 605, 627, 653, 687, 702, 734, 737, 737], "frequencies_at_zone_boundary_cm-1": {"q = (0, 0, 1)": [-64, -64, 45, 45, 62, 62, 117, 117, 165, 165, 177, 177, 199, 199, 260, 260, 283, 283, 340, 340, 412, 412, 469, 469, 497, 497, 607, 607, 608, 608, 670, 670, 730, 730, 739, 739], "q = (1/2, 0, 1/2)": [-63, 20, 90, 112, 140, 142, 150, 160, 164, 168, 187, 192, 211, 219, 226, 263, 268, 326, 334, 355, 382, 393, 426, 469, 505, 514, 534, 584, 600, 645, 669, 699, 708, 735, 742, 761], "q = (1/2, 1/2, 0)": [85, 85, 95, 95, 120, 120, 129, 129, 186, 186, 216, 216, 232, 232, 255, 255, 319, 319, 351, 351, 395, 395, 462, 462, 501, 501, 545, 545, 636, 636, 650, 650, 731, 731, 745, 745]}, "dispersion_cm-1": {"(ζ, 0, 0)": {"ζ = 0": [-55, 0, 0, 0, 53, 78, 127, 127, 169, 202, 202, 212, 212, 217, 222, 248, 259, 319, 322, 359, 359, 419, 426, 475, 475, 490, 550, 605, 627, 653, 687, 702, 734, 737, 737, 737], "ζ = 1/2*": [-60, -36, 74, 117, 130, 153, 156, 161, 163, 169, 183, 192, 205, 215, 234, 259, 264, 310, 342, 355, 368, 423, 456, 457, 491, 508, 533, 588, 598, 647, 673, 684, 719, 734, 743, 760], "ζ = 1": [-64, -64, 45, 45, 62, 62, 117, 117, 165, 165, 177, 177, 199, 199, 260, 260, 283, 283, 340, 340, 412, 412, 469, 469, 497, 497, 607, 607, 608, 608, 670, 670, 730, 730, 739, 739]}, "(ζ, ζ, 0)": {"ζ = 0": [-55, 0, 0, 0, 53, 78, 127, 127, 169, 202, 202, 212, 212, 217, 222, 248, 259, 319, 322, 359, 359, 419, 426, 475, 475, 490, 550, 605, 627, 653, 687, 702, 734, 737, 737, 737], "ζ = 1/4*": [39, 62, 64, 78, 119, 125, 153, 156, 161, 164, 192, 197, 221, 225, 250, 267, 275, 315, 336, 348, 368, 421, 438, 465, 483, 501, 539, 593, 612, 653, 668, 680, 717, 738, 741, 756], "ζ = 1/2": [85, 85, 95, 95, 120, 120, 129, 129, 186, 186, 216, 216, 232, 232, 255, 255, 319, 319, 351, 351, 395, 395, 462, 462, 501, 501, 545, 545, 636, 636, 650, 650, 731, 731, 745, 745]}, "(0, 0, ζ)": {"ζ = 0": [0, 0, 0, 53, 53, 53, 78, 127, 127, 202, 202, 212, 212, 212, 217, 248, 300, 319, 322, 359, 359, 426, 426, 475, 475, 550, 605, 605, 609, 627, 671, 687, 702, 734, 737, 737], "ζ = 1/2*": [-23, -23, 36, 36, 50, 75, 91, 124, 124, 186, 186, 205, 211, 211, 228, 257, 294, 306, 347, 347, 375, 416, 416, 489, 489, 532, 607, 607, 607, 618, 670, 676, 717, 734, 738, 738], "ζ = 1": [-64, -64, 45, 45, 62, 62, 117, 117, 165, 165, 177, 177, 199, 199, 260, 260, 283, 283, 340, 340, 412, 412, 469, 469, 497, 497, 607, 607, 608, 608, 670, 670, 730, 730, 739, 739]}}, "density_of_states": {"bin_width_cm-1": 40, "percent_of_modes": [1, 4, 7, 9, 8, 9, 5, 4, 6, 3, 5, 3, 6, 3, 2, 4, 5, 3, 10, 0], "percent_imaginary": 2.1}, "mean_frequency_cm-1": null, "zero_point_energy_meV_per_atom": null, "vibrational_entropy_J_per_K_mol_atoms": null, "isochoric_heat_capacity_J_per_K_mol_atoms": null}, "structure": {"origin_choice": 2, "cell": {"a": 5.071, "c": 10.563}, "sites": [["Hf", "4a", 0, 0.25, 0.125], ["Sn", "4b", 0, 0.25, 0.625], ["O", "16f", 0.2072, 0.02, 0.2832]], "relaxed_in": "r²SCAN", "starting_structure": "a calculated one from the Open Quantum Materials Database"}, "ground_state": {"method": "r²SCAN", "program": "our DFT code", "energy_above_hull_meV_per_atom": 88, "magnetic_order": "none"}, "notes_on_the_results": {"notes": ["There are imaginary modes at 3 of the 4 wavevectors that were calculated. The lowest calculated mode is 64i cm⁻¹ at the zone-boundary point q = (0, 0, 1). It has 81% of its kinetic energy on O and 11% on Sn, and moves the atoms mostly perpendicular to c. O moves furthest. So the crystal would distort at 0 K, unless zero-point motion prevents it. Heat can make such a structure stable, which harmonic phonons can't show.", "The optical frequencies at Γ are without the shift of the longitudinal modes, which takes none above the highest.", "The sums over the modes don't count as values, since they need every mode to be real. With every imaginary mode, which is 2.1% of all, taken as a real one of the same size, the sums over the zone give a mean frequency of 364 cm⁻¹, a zero-point energy of 67.8 meV per atom, and at 298 K an entropy of 21.0 and a heat capacity of 18.8 J/(K·mol of atoms).", "The remaining notes are on the crystal's structure and ground state.", "Another structure of this formula, one from Alexandria in space group I4_1md, lies 38 meV per atom below the crystal."]}, "run_times": {"this_property": ["Our DFT code, r²SCAN single point, 11 runs (12 atoms, 128 k-points): 9 to 24 s each on 4 vCPUs, summing to 3.3 min.", "Our DFT code, r²SCAN single point, 32 runs (24 atoms, 64 k-points): 8 to 37 s each on 16 vCPUs, summing to 8.4 min.", "Our DFT code, r²SCAN DFPT permittivity and Born charges with their ground state (12 atoms, 75 k-points, further k-points of its own for the field's response): 9 s on 16 vCPUs (AMD EPYC).", "phonopy, phonon spectrum and thermal properties from given force constants (12 atoms): 21 s on 4 vCPUs (Intel Xeon).", "phonopy, phonon density of states from given force constants (12 atoms): 8 s on 4 vCPUs (Intel Xeon).", "phonopy, phonon dispersion from given force constants (12 atoms): 2 s on 4 vCPUs (Intel Xeon).", "Together these used 2.5 vCPU-hours."]}}